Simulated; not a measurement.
{"formula": "CaAl2C2", "space_group": "P-3m1", "property": "phonon spectrum", "method": {"name": "harmonic phonons by finite displacements in r²SCAN", "program": "The DFT code for the forces and phonopy 4.13 for the interpolation, with our own scripts for the force constants and sums", "known_error": "In our tests of r²SCAN on insulators without moments, the highest optical frequency at Γ, without any longitudinal shift, was typically 1.3% from the measured one (91 crystals) and the entropy at 298 K 1.2% (62), with nine in ten within about 6 and 4%, but one soft polar mode was 30% too low."}, "notes": ["The force constants are from frozen waves at 13 distinct wavevectors, on a superlattice that is at least 13 Å across.", "The LO–TO splitting is from Born charges and ε∞ found by perturbation theory with r²SCAN.", "The optical frequencies at Γ are without the shift of the longitudinal modes.", "The sums over the modes are given whether or not the crystal survives to each temperature, and leave out anharmonicity and thermal expansion.", "An instability between the calculated wavevectors could be missed, as could a weak one to a uniform strain.", "The Debye temperature is that of a Debye spectrum with the same mean frequency, and can lie far from the usual one, which rests on the sound waves.", "The dispersion's lines are in the reciprocal axes of the conventional cell, and run from Γ up to the wave that doubles the primitive cell. A point with * is interpolated, which is least sure for the lowest branches, and can make a real mode imaginary. At ζ = 0 the longitudinal modes have their shift for that direction.", "The remaining notes are on the crystal's structure and ground state.", "The gap in r²SCAN is typically 20 to 30% too narrow, by our tests."], "values": {"has_imaginary_modes": false, "highest_frequency_cm-1": 757, "optical_frequencies_at_gamma_cm-1": [202, 202, 287, 306, 306, 402, 515, 585, 588, 588, 596, 596], "highest_longitudinal_frequency_at_gamma_cm-1": 757, "frequencies_at_zone_boundary_cm-1": {"A": [132, 132, 155, 155, 218, 250, 309, 309, 435, 583, 583, 590, 601, 601, 644], "L": [176, 183, 246, 248, 330, 330, 389, 393, 471, 481, 546, 570, 589, 648, 666], "M": [189, 196, 233, 239, 302, 368, 391, 411, 473, 483, 521, 571, 586, 642, 677]}, "dispersion_cm-1": {"(ζ, 0, 0)": {"ζ = 0": [0, 0, 0, 202, 220, 287, 306, 306, 402, 515, 585, 588, 588, 596, 757], "ζ = 1/8*": [83, 85, 138, 205, 228, 281, 322, 341, 403, 488, 577, 585, 595, 615, 750], "ζ = 1/4": [145, 157, 219, 222, 261, 290, 354, 382, 410, 476, 553, 580, 590, 641, 731], "ζ = 3/8*": [177, 193, 232, 233, 291, 344, 381, 396, 440, 501, 521, 574, 587, 642, 701], "ζ = 1/2": [189, 196, 233, 239, 302, 368, 391, 411, 473, 483, 521, 571, 586, 642, 677]}, "(ζ, ζ, 0)": {"ζ = 0": [0, 0, 0, 202, 220, 287, 306, 306, 402, 515, 585, 588, 588, 596, 757], "ζ = 1/6*": [149, 190, 226, 234, 284, 285, 379, 383, 413, 477, 540, 590, 594, 638, 720], "ζ = 1/4": [175, 202, 228, 300, 307, 333, 399, 421, 442, 490, 495, 598, 611, 627, 687], "ζ = 1/3*": [177, 217, 217, 323, 332, 332, 429, 429, 440, 478, 478, 616, 616, 621, 675], "ζ = 1/2": [189, 196, 233, 239, 302, 368, 391, 411, 473, 483, 521, 571, 586, 642, 677]}, "(0, 0, ζ)": {"ζ = 0": [0, 0, 0, 202, 202, 306, 306, 377, 402, 585, 588, 588, 596, 596, 645], "ζ = 1/8*": [40, 40, 61, 198, 198, 307, 307, 359, 413, 586, 587, 587, 597, 597, 645], "ζ = 1/4": [78, 78, 121, 187, 187, 307, 307, 326, 425, 585, 585, 587, 599, 599, 645], "ζ = 3/8*": [111, 111, 170, 170, 178, 285, 308, 308, 433, 583, 583, 589, 600, 600, 644], "ζ = 1/2": [132, 132, 155, 155, 218, 250, 309, 309, 435, 583, 583, 590, 601, 601, 644]}}, "density_of_states": {"bin_width_cm-1": 40, "percent_of_modes": [0, 0, 1, 2, 11, 9, 5, 8, 6, 7, 8, 5, 7, 4, 12, 5, 6, 4, 1]}, "mean_frequency_cm-1": 410, "mean_frequency_by_element_cm-1": {"Ca": 220, "Al": 377, "C": 539}, "debye_temperature_of_the_mean_frequency_K": 787, "widest_gap_cm-1": 0, "zero_point_energy_meV_per_atom": 76.3, "vibrational_free_energy_meV_per_atom": {"50 K": 76, "100 K": 76, "200 K": 71, "298 K": 59, "600 K": -11, "1000 K": -158}, "vibrational_entropy_J_per_K_mol_atoms": {"50 K": 0.3, "100 K": 2.1, "200 K": 8.3, "298 K": 14.5, "600 K": 29.0, "1000 K": 41.0}, "isochoric_heat_capacity_J_per_K_mol_atoms": {"50 K": 0.9, "100 K": 5.1, "200 K": 13.2, "298 K": 17.9, "600 K": 22.8, "1000 K": 24.1}, "isochoric_specific_heat_at_298_K_J_per_g_K": 0.758, "mean_on_site_force_constant_N_per_m": {"Ca": 126, "Al": 253, "C": 218}, "rms_displacement_along_one_axis_at_298_K_Å": {"Ca": 0.071, "Al": 0.06, "C": 0.065}, "rms_displacement_along_one_axis_at_0_K_Å": {"Ca": 0.046, "Al": 0.044, "C": 0.054}, "rms_displacement_by_axis_at_298_K_Å": {"Ca": {"c": 0.072, "perpendicular to c": 0.07}, "Al": {"c": 0.06, "perpendicular to c": 0.06}, "C": {"c": 0.07, "perpendicular to c": 0.063}}}, "structure": {"cell": {"a": 3.461, "c": 6.248}, "sites": [["Ca", "1a", 0, 0, 0], ["Al", "2d", "1/3", "2/3", 0.3651], ["C", "2d", "1/3", "2/3", 0.7108]], "relaxed_in": "r²SCAN", "starting_structure": "a calculated one from the Open Quantum Materials Database"}, "ground_state": {"method": "r²SCAN", "program": "dft", "energy_above_hull_meV_per_atom": 0, "magnetic_order": "none"}, "notes_on_the_results": {"notes": ["The zone's boundary is listed only where a wave doubles the cell. The softest mode there has 72% of its kinetic energy on Al and 28% on C, and moves the atoms mostly perpendicular to c.", "The spectrum has no gap wider than 6 cm⁻¹."]}, "run_times": {"this_property": ["r²SCAN single point, 7 runs (5 atoms, 576 k-points): 9 to 25 s each on 4 vCPUs (Intel Xeon), summing to 2.1 min.", "r²SCAN single point, 62 runs: from 6 s (10 atoms, 288 k-points) to 29 s (20 atoms, 144 k-points) on 16 vCPUs, summing to 17 min.", "r²SCAN DFPT permittivity and Born charges with their ground state (5 atoms, 288 k-points, further k-points of its own for the field's response): 22 s on 4 vCPUs (Intel Xeon).", "phonopy, phonon spectrum and thermal properties from given force constants (5 atoms): 3 s on 4 vCPUs (AMD EPYC).", "phonopy, phonon density of states from given force constants (5 atoms): 2 s on 4 vCPUs (AMD EPYC).", "phonopy, phonon dispersion from given force constants (5 atoms): 2 s on 4 vCPUs (AMD EPYC).", "Together these used 4.8 vCPU-hours."]}}